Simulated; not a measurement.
{"formula": "Ba3LaS4", "space_group": "P2/c", "property": "relaxed structure and formation energy", "method": {"name": "r²SCAN+rVV10", "program": "dft", "known_error": "On compounds with a large volume per atom in our tests, it missed measured formation enthalpies by 0.06 eV per atom and volumes by 1.7% on average. Its competing phases and elements may have used any of our builds. Put on one zero, their energies agreed within 0.13 meV per atom in nine of ten, but about one magnetic run in fifty ended in another state."}, "notes": ["A learned potential took the relaxation's first steps, and DFT finished it. No distortion of lower symmetry was looked for, except any that an order of spins or orbitals brings, so the crystal may be unstable against one.", "The hull is built from a list of measured and predicted phases of these elements, in the same method. Most of those were relaxed by a learned potential and then loosely by DFT, which in a few left the potential's cell as it was.", "The states at the Fermi level are averaged over about 0.1 eV.", "A label such as Ba1 counts that element's sites, in the structure's order.", "The formation energy is relative to bcc Ba, double hcp La and orthorhombic S₈.", "Our list of phases has no other structure of this formula, so none was compared."], "values": {"formation_energy_eV_per_atom": -2.423, "energy_above_hull_meV_per_atom": 30, "cohesive_energy_eV_per_atom": 5.32, "band_gap_eV": 0.0, "states_at_fermi_level_per_eV_per_atom": 0.3, "unenhanced_sommerfeld_coefficient_mJ_per_K2_per_mol_of_atoms": 0.7, "density_g_per_cm3": 4.65, "volume_Å3_per_atom": 30.29, "magnetic_order": "none", "dimensions_of_bonding": 3, "is_polar": false, "nearest_neighbours_Å": {"La–S": 2.97, "Ba–S": 3.1}, "neighbours": {"Ba1": "6 S (4 at 3.11 and 2 at 3.26 Å) [BaS₆ octahedron, angles 85 to 95°]", "Ba2": "6 S (2 at 3.10, 2 at 3.25 and 2 at 3.27 Å) [BaS₆ octahedron, angles 84 to 93°]", "Ba3": "6 S (4 at 3.13 and 2 at 3.14 Å) [BaS₆ octahedron, angles 84 to 95°]", "La": "6 S (2 at 2.97, 2 at 2.98 and 2 at 2.99 Å) [LaS₆ octahedron, angles 86 to 93°]", "S1": "1 La at 2.97 Å and 5 Ba at 3.10 to 3.27 Å", "S2": "2 La at 2.98 and 2.99 Å and 4 Ba at 3.11 to 3.26 Å"}, "lowest_mixture_of_other_formulas": [{"formula": "BaS", "space_group": "Fm-3m", "share_of_atoms": 0.75, "formation_energy_eV_per_atom": -2.448, "structure_is_from": "the Materials Project"}, {"formula": "LaS", "space_group": "Fm-3m", "share_of_atoms": 0.25, "formation_energy_eV_per_atom": -2.466, "structure_is_from": "the Materials Project"}], "energy_above_that_mixture_meV_per_atom": 30}, "structure": {"cell": {"a": 7.665, "b": 8.827, "c": 7.601, "beta": 109.54}, "sites": [["Ba", "2e", 0, 0.1236, 0.25], ["Ba", "2e", 0, 0.6241, 0.25], ["Ba", "2f", 0.5, 0.376, 0.25], ["La", "2f", 0.5, 0.8767, 0.25], ["S", "4g", 0.2599, 0.361, 0.5128], ["S", "4g", 0.271, 0.1153, 0.9983]], "relaxed_in": "r²SCAN+rVV10", "before_relaxation": {"source": "a calculated one from the Alexandria database", "space_group": "P2/c", "cell": {"a": 7.728, "b": 8.895, "c": 7.668, "beta": 109.57}, "sites": [["Ba", "2e", 0, 0.1238, 0.25], ["Ba", "2e", 0, 0.6251, 0.25], ["Ba", "2f", 0.5, 0.3754, 0.25], ["La", "2f", 0.5, 0.8768, 0.25], ["S", "4g", 0.2612, 0.3601, 0.5143], ["S", "4g", 0.2727, 0.1141, 0.9982]]}}, "notes_on_the_results": {"notes": ["Through its 6 S, Ba1 shares edges with 8 Ba and 4 La, and corners with 4 Ba (Ba–S–Ba 173 to 174°) and 2 La. Through its 6 S, Ba2 shares edges with 10 Ba and 2 La, and corners with 2 Ba (Ba–S–Ba 174°) and 4 La. Through its 6 S, Ba3 shares edges with 8 Ba and 4 La, and corners with 6 Ba (Ba–S–Ba 173 to 174°). Through its 6 S, La shares edges with 10 Ba and 2 La, and corners with 6 Ba.", "The relaxed crystal is itself among the listed phases, one from Alexandria.", "No lower state came from starting with parallel spins.", "Its electrons could fill whole bands, but these overlap the next by at least 1.21 eV."]}, "run_times": {"relaxation_and_ground_state": ["The learned potential PET-MAD, first guess at the structure, which DFT may not use (16 atoms): 16 s on 4 vCPUs (AMD EPYC).", "r²SCAN+rVV10 single point, 3 runs (16 atoms): from 13 s (3×3×3 k-mesh, spin-polarised) to 54 s (72 k-points, spin-polarised, light settings) on 4 vCPUs, summing to 95 s.", "r²SCAN+rVV10 single point, 2 runs (16 atoms): 9 s (72 k-points, spin-polarised, light settings) and 14 s (192 k-points) on 16 vCPUs (AMD EPYC).", "r²SCAN+rVV10 relaxation (16 atoms, 72 k-points, 4 steps): 4 s on one H100 GPU.", "r²SCAN+rVV10 single point with band energies (16 atoms, 5×5×5 k-mesh, bands at 158 k-points): 2.9 min on 4 vCPUs (AMD EPYC 7R13).", "Together these used 25 vCPU-minutes and 4 s of an H100."]}}